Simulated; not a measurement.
{"fragment": "CH3C(C)CH2", "formula": "C4H5", "face": "Rh(111)", "about": "Part of a network of reactions for the thermal atomic layer deposition of Rh on itself. The slab was cut from the crystal at rev-vdW-DF2's lattice (a = 3.811 Å), and is 6.6 Å thick, with its lowest 50% of atoms held. In rev-vdW-DF2's tests of this slab with Cl, CO and an adatom, a finer k-mesh than the energies' moved an energy of adsorption by up to 0.01 eV (0.6%), a wider cell (where the site was the same) by 0.04 eV (2.1%), and more held layers by 0.06 eV (3.0%), where the percentages are of those energies' mean size. The clean slab has no moment in rev-vdW-DF2, but r²SCAN+rVV10 has a magnetic state that is 3 meV an atom lower, which isn't used.", "method": "Plane-wave PAW DFT. rev-vdW-DF2 made the structures and vibrations, from starts that learned potentials proposed, and r²SCAN+rVV10, optB88-vdW and RPBE are single points on those structures. optB88-vdW is close kin to rev-vdW-DF2, so their agreement shows little, and RPBE has no dispersion, so it binds large fragments too weakly. A star marks what is adsorbed. Each fragment is alone in its cell on a clean face, where a film that grows is crowded and rough. Energies are electronic, with no zero-point energy unless they say so. The slab is Rh64, with its lowest 32 atoms held, in a cell of 1.01 nm² by 25 Å, with a dipole correction. Its k-mesh is 2×2 shifted for structures and 3×3 shifted for energies, which are extrapolated from a Gaussian smearing of 0.2 eV. Each energy had a search for lower electronic states. rev-vdW-DF2's also tested for a magnet, and the other methods have spin only where it found one. Free molecules and solids were relaxed in rev-vdW-DF2 too, in cells and meshes of their own, and each method has one cutoff for them and the slab. Atoms count as bonded within 1.22 times the sum of their covalent radii plus 0.1 Å, and hollows of different stacking aren't told apart. Wavenumbers are with the slab held still, so by the reduced mass the stretch of a bond to one of its atoms is too low, by up to about half where that atom is much the lighter.", "search": "The learned potential PET-MAD relaxed 112 starts, which were made by docking it at random sites. It then tried 64 changes to the lowest. Another learned potential relaxed 144 more starts. DFT relaxed 4 of the proposed structures.", "known_errors": ["Against 9 binding energies of H, O and small molecules on Ru, Rh and Ir, derived from measurements, the mean absolute error was 0.33 eV (29% of the mean size) in rev-vdW-DF2, 0.49 (43%) in r²SCAN+rVV10, 0.33 (29%) in optB88-vdW and 0.29 (25%) in RPBE. In rev-vdW-DF2, all of them were too strong. RPBE's error is mostly that of NH₃ and two alkanes, which it binds too weakly or not at all. In rev-vdW-DF2, 7 differences between them of over 0.2 eV (0.61 on average) were 25% off, and 100% had the right sign. So rev-vdW-DF2 missed our pass mark (0.2 eV and 25%, with differences under 50% off and 85% right in sign). Trends between faces are barely tested. No measured case had a halogen, a precursor or a large ligand, or was on Mo or a compound.", "A random 75 early fragments were searched again, about three times as hard and from another seed. In rev-vdW-DF2 that found a state over 0.1 eV lower (3% of a mean formation energy) in 6 of them, by at most 0.8 eV. The larger ones among them had had about 50 to 65 starts on PET-MAD, where later ones have 112."], "formation_energy_eV": {"reaction": "4 CH4(g) → CH3C(C)CH2* + 5.5 H2(g)", "rev-vdW-DF2": 2.93, "r²SCAN+rVV10": 3.2, "optB88-vdW": 2.99, "RPBE": 4.39, "range": "1.46 eV, 43% of their mean size (0.27 eV without RPBE)", "signs": "agree"}, "in_rev-vdW-DF2": {"bonded": "C to 3 Rh; C to 1 Rh (×2)", "bonds_to_the_slab_Å": {"C1–Rh(s)": [1.97, 1.98, 2.04], "C2–Rh(s)": [2.21], "C3–Rh(s)": [2.13]}, "own_bonds_Å": {"C1–C2": 1.43, "C2–C3": 1.49, "C3–H4": 1.1, "C3–H5": 1.1, "C2–C6": 1.51, "C6–H7": 1.1, "C6–H8": 1.1, "C6–H9": 1.1}, "bader_charge_e": -0.33, "bader_charges_e": {"C1": -0.35, "C2": -0.03, "C3": -0.11, "H4": 0.04, "H5": 0.03, "C6": 0.03, "H7": 0.02, "H8": 0.02, "H9": 0.02}, "work_function_eV": {"clean": 5.43, "with_it": 4.87}, "d_band_centre_of_the_bonded_atoms_when_clean_eV": -1.77, "largest_move_of_a_slab_atom_Å": 0.18, "wavenumbers_cm-1": "110 122 190 214 284 351 384 513 517 575 613 828 928 962 989 1035 1169 1285 1343 1377 1415 1422 2913 2932 2980 3006 3015", "poses_and_their_eV_above_it_on_the_structures_mesh": [["C to 3 Rh; C to 1 Rh (×2)", 0.0], ["C to 3 Rh; C to 1 Rh (×2)", 0.05], ["C to 3 Rh; C to 1 Rh (×2)", 0.11]], "structure_Å": "C1 0.00 0.00 1.24; C2 -1.12 -0.20 2.11; C3 -2.11 0.91 2.16; H4 -1.70 1.87 2.52; H5 -3.02 0.64 2.72; C6 -1.17 -1.29 3.15; H7 -0.91 -0.87 4.13; H8 -0.47 -2.10 2.91; H9 -2.19 -1.71 3.22; Rh(s) 1.39 -0.88 0.14; Rh(s) 0.04 1.55 0.03; Rh(s) -1.38 -0.89 0.03; Rh(s) -2.68 1.45 0.18"}, "run_times": ["a search for a fragment's poses with the learned potential PET-MAD (73 atoms): 419 s on 16 vCPUs (AMD EPYC).", "relaxations with a learned potential, and not DFT (73 atoms): 16 s on one shared H100.", "rev-vdW-DF2 relaxation of a slab, 5 runs (64 to 73 atoms): 27 to 148 s each on 16 vCPUs (AMD EPYC).", "rev-vdW-DF2 single point on a slab, with a search for lower electronic states, 3 runs (64 to 73 atoms): 18 to 329 s each on 16 vCPUs (AMD EPYC).", "r²SCAN+rVV10 single point on a slab, with a search for lower electronic states, 2 runs (64 to 73 atoms): 101 to 209 s each on 16 vCPUs (AMD EPYC).", "optB88-vdW single point on a slab, with a search for lower electronic states, 2 runs (64 to 73 atoms): 40 to 86 s each on 16 vCPUs (AMD EPYC).", "RPBE single point on a slab, with a search for lower electronic states, 2 runs (64 to 73 atoms): 29 to 49 s each on 16 vCPUs (AMD EPYC).", "rev-vdW-DF2 force constants of an adsorbate by finite differences in the DFT code, 2 runs (73 atoms): 662 to 744 s each on 16 vCPUs (AMD EPYC)."]}